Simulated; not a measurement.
{"formula": "Hf2ON2", "space_group": "I4/mmm", "property": "point defect", "of": {"defect": "Si on N's site"}, "method": {"name": "HSE06 supercell at one k-point, with the atoms held where r²SCAN left them after a search in PBEsol, and corrected for its size", "program": "VASP 6.6.1, with our DFT code for the band gap and the permittivities, and pydefect 0.10.1 for the correction", "known_error": "Only two deep acceptors' levels were checked, which were 0.06 and 0.13 eV deeper than measured."}, "notes": ["Charges from +3 to −1 were calculated, in a supercell of 60 atoms whose images lie 10.9 Å apart. There, at one mean-value k-point, away from Γ, VASP relaxed 15 defect structures with PBEsol, and then, with r²SCAN, the best at each charge that the defect held. A relaxation stops, often at its first step in the second functional, once it is predicted to gain under 4 meV more in the first or 8 meV in the second, and that gain is counted. One that runs out of steps may have up to 50 meV left. The size correction (after Kumagai and Oba) uses a static permittivity of 6.4 to 15.0 by axis.", "VASP then ran HSE06 on four of the defect's structures and on the perfect cell, with the atoms held. Those are the states that were stable in r²SCAN or might become so, and the hybrid hasn't tested any other charge. The valence-band top is the perfect cell's highest level, moved by r²SCAN's step from its k-point to the true top, and the gap of 3.0 eV is HSE06's by our DFT code. These values leave out spin–orbit coupling, which hardly changes the ground state's gap.", "The remaining notes are on the crystal's structure and ground state.", "The gap in r²SCAN is typically 20 to 30% too narrow, by our tests."], "caution": "Some of these results are doubtful; see the notes after them.", "structure": {"cell": {"a": 3.991, "c": 10.852}, "sites": [["Hf", "4e", 0, 0, 0.179], ["O", "2a", 0, 0, 0], ["N", "4d", 0, 0.5, 0.25]], "relaxed_in": "r²SCAN", "starting_structure": "a calculated one from the Open Quantum Materials Database"}, "values": {"host_band_gap_eV": 3.02, "stable_charges": null, "transition_levels": [{"charges": "+3/+2", "above_valence_band_eV": 1.45, "below_conduction_band_eV": 1.57}, {"charges": "+2/+1", "above_valence_band_eV": 2.52, "below_conduction_band_eV": 0.51}, {"charges": "+1/-1", "above_valence_band_eV": null, "below_conduction_band_eV": null}]}, "ground_state": {"method": "r²SCAN", "program": "our DFT code", "energy_above_hull_meV_per_atom": 46, "magnetic_order": "none"}, "notes_on_the_results": {"notes": ["As the Fermi level rises through the gap, the defect's charge seems to go from +3 to +2, then +1, then −1. (+3/+2) lies 1.45 eV above the valence-band top and 1.57 eV below the conduction-band bottom. (+2/+1) lies 2.52 eV above the valence-band top and 0.51 eV below the conduction-band bottom. (+1/−1) isn't settled: at a charge of 0, the search for a trapped electron found only one that has at most a quarter of its orbital on any one atom, and whose depth this method can't give. Such a carrier can still be a small polaron that one atom shares with its neighbours. By r²SCAN or r²SCAN+rVV10, with the self-interaction taken out, most that we examined had over two thirds of their orbital on seven atoms. Whatever that state's energy, the charges +1 and −1 cross 2.54 eV above the valence-band top and 0.48 eV below the conduction-band bottom, so the donor level is at least that deep. The charge of −1 may not be stable at all, since the state at a charge of 0 may lie lower.", "Counting from the valence-band top, the study from r²SCAN's energies, in the same gap, has (+3/+2) at 1.37 eV; (+2/+1) at 2.36 eV; (+1/−1) unsettled at 2.43 eV. Not all of that study's levels are settled.", "At a charge of −1, it has 1 N at 2.09 Å, where N had 4 Hf at 2.14 Å (of which 4 Hf are now 2.64 to 4.81 Å away), and lies 2.7 Å off the site, and one O atom has moved 1.0 Å off its site. At a charge of +1, it has 1 N at 2.08 Å, where N had 4 Hf at 2.14 Å (of which 4 Hf are now 2.54 to 4.30 Å away), and lies 2.3 Å off the site, and one O atom has moved 1.1 Å away from the defect's site. At a charge of +2, with one unpaired electron, it has 2 O at 1.85 Å, where N had 4 Hf at 2.14 Å (of which 4 Hf are now 2.97 to 4.71 Å away), and lies 2.8 Å off the site. At a charge of +3, it has 2 O at 1.80 Å, where N had 4 Hf at 2.14 Å (of which 4 Hf are now 2.97 to 4.65 Å away), and lies 2.8 Å off the site.", "At a charge of −1, +1, +2 and +3 it has moved so far that it is really an interstitial beside a vacancy. Only the nearest neighbours are listed, so longer bonds may be left out.", "HSE06 often makes so wide a gap too narrow, by a few tenths of an eV or, in the widest, by over 2 eV, so levels may lie further from one edge or both than is given, and one just inside the true gap may be missed.", "The remaining notes are on the crystal's structure and ground state.", "The crystal's relaxation began in space group C2/m with 5 atoms in the primitive cell, and ended within 0.03 Å of the higher symmetry of space group I4/mmm.", "The crystal lies 46 meV per atom above another structure of this formula, one from the Materials Project in space group P1."]}, "run_times": {"this_property": ["Our DFT code, r²SCAN single point, 2 runs (5 atoms): 4 s (128 k-points) and 6 s (512 k-points) on 4 vCPUs (AMD EPYC).", "Our DFT code, HSE06 single point with band energies (5 atoms, 128 k-points, bands at 5 k-points): 42 s on 16 vCPUs (AMD EPYC).", "Our DFT code, r²SCAN single point with band energies (5 atoms, 243 k-points, bands at 4 k-points): 5 s on 4 vCPUs (AMD EPYC).", "Our DFT code, r²SCAN DFPT Γ-point phonons, permittivity and Born charges with their ground state (5 atoms, 192 k-points, 768-point k-mesh for the field's response in a reduced basis, 2,160-point k-mesh for the sum of the electric susceptibility): 2.3 min on 16 vCPUs (AMD EPYC).", "pydefect, finite-size charge corrections, 27 runs: 2 to 4 s each on 4 vCPUs, summing to 70 s.", "Its runs, timed or not, include those on the perfect crystal, and the semilocal search for the defect's structures."]}}